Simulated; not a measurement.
{"formula": "LaCuW2O8", "space_group": "P-1", "property": "electric field gradients and quadrupole couplings", "method": {"name": "r²SCAN", "program": "dft", "known_error": "In our tests on 74 crystals, 83 quadrupole couplings of various elements lay typically 10% from the measured ones, and within 25% four times in five, though small ones can be far off."}, "notes": ["The gradients are for atoms at rest. Vzz is the tensor's principal value of largest size. A coupling is the size of eQVzz/h, for the isotope's tabulated quadrupole moment Q (Stone, IAEA, INDC(NDS)-0833, 2021). A site's number counts its element's sites in the structure's order.", "Spin–orbit coupling is left out, which can move the gradients at and beside W. In our tests it moved some heavy elements' by next to nothing, and Bi's in Bi₂Se₃ by over half.", "We haven't compared a gradient at W1 and W2 with measurement, so the known error doesn't cover it.", "The remaining notes are on the crystal's structure and ground state.", "r²SCAN binds monovalent Cu in oxides too weakly against divalent Cu and the metal, by about 0.1 eV for each Cu atom in our test against measurement. So it makes Cu₂O unstable against CuO and Cu, though the real one is stable.", "r²SCAN puts Cu's and Ag's filled d levels too high, so such a compound's gap is typically 0.8 to 1.5 eV too narrow, and can close."], "caution": "Some of these results are doubtful; see the notes after them.", "structure": {"cell": {"a": 7.235, "b": 7.453, "c": 7.653, "alpha": 115.33, "beta": 115.44, "gamma": 90.98}, "sites": [["La", "2i", 0.1797, 0.2823, 0.4537], ["Cu", "2i", 0.2252, 0.6914, -0.0341], ["W", "2i", 0.2703, 0.2999, 0.0312], ["W", "2i", 0.3565, 0.9002, 0.7074], ["O", "2i", 0.052, 0.3092, 0.0883], ["O", "2i", 0.1495, 0.9962, 0.8041], ["O", "2i", 0.1802, 0.6476, 0.5567], ["O", "2i", 0.1987, 0.371, 0.8189], ["O", "2i", 0.2942, 0.9856, 0.5136], ["O", "2i", 0.3883, 0.1683, 0.2531], ["O", "2i", 0.4611, 0.5292, 0.2636], ["O", "2i", 0.4814, 0.8261, 0.0116]], "relaxed_in": "r²SCAN", "starting_structure": "a measured one from the Crystallography Open Database"}, "values": {"sites": {"La": {"Vzz_1e21_V_per_m2": -6.67, "asymmetry": 0.91, "isotope": "139La", "quadrupole_coupling_size_MHz": 33.2, "highest_NQR_line_MHz": 6.48}, "Cu": {"Vzz_1e21_V_per_m2": 10.4, "asymmetry": 0.58, "Vzz_axis": "at 88° to its shortest bond (to O)", "isotope": "63Cu", "quadrupole_coupling_size_MHz": 55.2, "highest_NQR_line_MHz": 29.1}, "W1": {"Vzz_1e21_V_per_m2": 24.3, "asymmetry": 0.65}, "W2": {"Vzz_1e21_V_per_m2": 30.6, "asymmetry": 0.56}, "O1": {"Vzz_1e21_V_per_m2": 3.71, "asymmetry": 0.24, "isotope": "17O", "quadrupole_coupling_size_MHz": 2.3, "highest_NQR_line_MHz": 0.682}, "O2": {"Vzz_1e21_V_per_m2": -3.15, "asymmetry": 0.58, "isotope": "17O", "quadrupole_coupling_size_MHz": 1.95, "highest_NQR_line_MHz": 0.553}, "O3": {"Vzz_1e21_V_per_m2": -2.07, "asymmetry": 0.93, "isotope": "17O", "quadrupole_coupling_size_MHz": 1.28, "highest_NQR_line_MHz": 0.343}, "O4": {"Vzz_1e21_V_per_m2": 2.73, "asymmetry": 0.68, "isotope": "17O", "quadrupole_coupling_size_MHz": 1.69, "highest_NQR_line_MHz": 0.471}, "O5": {"Vzz_1e21_V_per_m2": 1.02, "asymmetry": 0.89, "isotope": "17O", "quadrupole_coupling_size_MHz": 0.631, "highest_NQR_line_MHz": 0.17}, "O6": {"Vzz_1e21_V_per_m2": -2.22, "asymmetry": 0.8, "isotope": "17O", "quadrupole_coupling_size_MHz": 1.38, "highest_NQR_line_MHz": 0.376}, "O7": {"Vzz_1e21_V_per_m2": 1.99, "asymmetry": 0.18, "isotope": "17O", "quadrupole_coupling_size_MHz": 1.23, "highest_NQR_line_MHz": 0.368}, "O8": {"Vzz_1e21_V_per_m2": -2.42, "asymmetry": 0.35, "isotope": "17O", "quadrupole_coupling_size_MHz": 1.5, "highest_NQR_line_MHz": 0.439}}}, "ground_state": {"method": "r²SCAN", "program": "dft", "energy_above_hull_meV_per_atom": 13, "magnetic_order": "none"}, "notes_on_the_results": {"notes": ["By Löwdin's projections, Cu's d orbitals hold 9.71 electrons, and dxy + dx²−y² − (dxz + dyz)/2 − dz² is −0.06, with z along the axis of Vzz. These counts move charge from anions to cations, so they compare only between sites with like neighbours, and to about 0.03 electron. A positive imbalance makes Vzz more positive, but uneven p orbitals, which aren't counted, often outweigh it.", "Where the asymmetry is near 1, Vzz's sign and axis say little."]}, "run_times": {"this_property": ["r²SCAN single point with electric field gradients (24 atoms, 5×5×5 k-mesh): 16 s on 16 vCPUs (AMD EPYC).", "r²SCAN single point (24 atoms, 5×5×5 k-mesh): 18 s on 16 vCPUs (AMD EPYC).", "Together these used 9.1 vCPU-minutes."]}}